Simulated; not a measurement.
{"formula": "PrAs", "space_group": "Fm-3m", "property": "the gap and the moments in HISS, a hybrid with two range separations", "method": {"name": "a middle-range hybrid, starting from the crystal as relaxed in r²SCAN+rVV10", "program": "dft", "run_in": "HISS", "in_general": "HISS has exact exchange only at middle range (Lucero et al., 2012). Spin–orbit coupling and zero-point motion are left out. Allowing for those, in our tests it usually beat HSE06 in main-group semiconductors above 1.5 eV (tetrahedral ones mostly within 0.3), copper and silver halides, and wide-gap ionic crystals, though there it stays too narrow. Narrower gaps were too wide, and transition-metal oxides' by up to 3 eV. The DFT code gives the levels and the moments, and our own scripts find the band edges among them.", "caveats": ["The 4f electrons of Pr are held in the core, so these bands lack their levels, some of which may really lie inside a gap.", "The authors of HISS fitted its three parameters partly to the band gaps of a small set of solids, and this crystal may have been among them.", "Our PAW files hold the 4f electrons of Pr in the core, as those of a trivalent ion, so its 4f moments and levels are left out unless a method treats that shell by name."]}, "notes": ["The DFT code calculated the crystal as relaxed in r²SCAN+rVV10, with no atom moved, in HISS, which has exact exchange only at middle range, on PBE: at most 36%, where two electrons are 0.8 Å apart, and none where they meet or are far apart.", "The ground state has no moments and none were allowed here, so a gap that needs them would be missed.", "The 4f electrons of Pr are held in the core, so these bands lack their levels, some of which may really lie inside a gap."], "structure": {"cell": {"a": 6.068}, "sites": [["Pr", "4a", 0, 0, 0], ["As", "4b", 0.5, 0.5, 0.5]], "relaxed_in": "r²SCAN+rVV10", "starting_structure": "a measured one from the Crystallography Open Database"}, "values": {"band_gap_by_HISS_in_eV": 0, "excess_of_the_least_direct_gap_over_the_band_gap_by_HISS_in_eV": null}, "notes_on_the_results": {"notes": ["Band gap (HISS): none, as the valence and conduction bands overlap, by at least 0.36 eV.", "Band gap (r²SCAN+rVV10): none, as the valence and conduction bands overlap, by at least 0.66 eV. The density of states at the Fermi level, averaged over about 0.1 eV, is 0.09 per eV per atom."]}, "run_times": {"this_calculation": ["HISS single point with band energies (2 atoms, 7×7×7 k-mesh, bands at 1 k-point): 19 s on 16 vCPUs (Intel Xeon)."]}}